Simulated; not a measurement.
{"formula": "PbHfGeO5", "space_group": "C2/c", "property": "refractive index and optical absorption", "method": {"name": "r²SCAN by independent particles, moved to HSE06's gap, without excitons, local fields, phonons or spin–orbit coupling", "program": "dft", "known_error": "In our tests on 54 crystals with direct gaps over 1.2 eV, it missed the refractive index measured below the gap by 3% on average, while Abbe numbers were about a quarter too high, and absorption near the edge was often only half the measured."}, "notes": ["If p, d or f levels of Pb form a band edge, spin–orbit coupling mixes them, which can brighten a weak or forbidden transition, though not one that parity forbids, and can shrink the spread between polarisations.", "The onsets share the error of HSE06's gap. In our tests on 56 compounds of Tl, Pb or Bi, HSE06 without spin–orbit coupling missed the measured gap by 0.5 eV on average, and was usually too wide.", "Coordinates of k are in the reciprocal axes of the conventional cell.", "The remaining notes are on the crystal's structure and ground state.", "The gap in r²SCAN is typically 20 to 30% too narrow, by our tests.", "With spin–orbit coupling a gap in r²SCAN is usually too narrow, so it needn't be nearer the real one than the gap without."], "caution": "Some of these results are doubtful; see the notes after them.", "values": {"refractive_index_at_long_wavelengths": 2.03, "electronic_permittivity": 4.1, "refractive_index_at_589_nm": 2.07, "refractive_index_at_589_nm_by_polarisation": {"at 8° from a": 2.05, "nearly perpendicular to the ab plane": 2.07, "along b": 2.1}, "birefringence_at_long_wavelengths": 0.046, "birefringence_at_589_nm": 0.047, "abbe_number": 31, "onset_of_direct_absorption_at_1_per_μm_eV": 4.68, "onset_above_band_gap_eV": 0.36, "onset_of_direct_absorption_at_10_per_μm_eV": 5.24, "direct_absorption_at_589_nm_per_μm": 0, "efficiency_of_an_ideal_solar_cell_0.5_μm_thick_by_direct_absorption_percent": 0.0}, "structure": {"cell": {"a": 7.032, "b": 9.385, "c": 7.572, "beta": 114.18}, "sites": [["Pb", "4e", 0, 0.3213, 0.25], ["Hf", "4a", 0, 0, 0], ["Ge", "4e", 0, 0.6828, 0.25], ["O", "4e", 0, 0.0743, 0.25], ["O", "8f", 0.0988, 0.208, 0.6154], ["O", "8f", 0.193, 0.4279, 0.9126]], "relaxed_in": "r²SCAN", "starting_structure": "a calculated one from the Alexandria database"}, "ground_state": {"method": "r²SCAN", "program": "dft", "energy_above_hull_meV_per_atom": 12, "magnetic_order": "none"}, "notes_on_the_results": {"notes": ["Every transition is moved up by 0.79 eV, which makes the least direct gap 4.52 eV, as in HSE06. The band gap in HSE06 is 4.32 eV, and without phonons nothing is absorbed between the two.", "The transition across r²SCAN's least direct gap, at a point near k = (0.29, 0, −0.33), is weak: its Kane energy 2|p|²/m is 0.17 eV, as a mean over polarisations. The first transition at that point whose mean Kane energy is 1 eV or more lies 1.54 eV higher.", "Some polarisation reaches 1 per μm at 4.58 eV, and at 5.17 eV all of them do, a spread of 0.59 eV. The first polarisation lies along b and the last nearly perpendicular to the ab plane, 90° apart.", "Up to 12 eV, the mean ε₂, smoothed by 0.1 eV, has a peak of 6.5 at 7.6 eV.", "Spin–orbit coupling, which is left out, narrows the least direct gap by 0.29 eV, and may move the onsets by as much."]}, "run_times": {"this_property": ["HSE06 single point with band energies (16 atoms, 24 k-points, bands at 4 k-points): 17 s on 16 vCPUs (Intel Xeon).", "r²SCAN single point with independent-particle optics (16 atoms, 84 k-points, 143 bands, k·p interpolation between the k-points): 86 s on 4 vCPUs (Intel Xeon).", "r²SCAN single point with independent-particle optics (16 atoms, 84 k-points, 1 k-point for the optics, 39 empty bands): 27 s on 4 vCPUs (Intel Xeon).", "Together these used 12 vCPU-minutes."]}}